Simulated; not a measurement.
{"formula": "GeSe", "space_group": "Pnma", "property": "relaxed structure and ground state", "method": {"name": "vdW-DF-cx", "program": "VASP 6.6.1", "in_general": "The crystal is relaxed with density functional theory in VASP, a plane-wave PAW code, using vdW-DF-cx, a nonlocal van der Waals functional, with spin. DFT starts from a learned potential's guess (PET-MAD or PET-OMat) where that lies near the starting structure, and from the starting structure too where the guess goes far. A few collinear magnetic orders are tried wherever a moment survives, and the relaxation keeps the starting symmetry unless such an order lowers it. All this is at 0 K, for perfectly ordered crystals, without zero-point energy, spin–orbit coupling or a Hubbard U. VASP gives the energies, forces and stresses, and our own optimiser moves the atoms and the cell, with the stress corrected for the finite cutoff."}, "values": {"volume_Å3_per_atom": 22.44, "density_g_per_cm3": 5.61, "formation_energy_eV_per_atom": -0.244, "band_gap_eV": 0.47, "least_direct_gap_eV": 0.77, "magnetic_order": "none"}, "structure": {"cell": {"a": 10.783, "b": 3.866, "c": 4.307}, "sites": [["Ge", "4c", 0.1196, 0.25, 0.106], ["Se", "4c", 0.3553, 0.25, 1.0042]], "relaxed_in": "vdW-DF-cx", "starting_structure": "a measured one from the Crystallography Open Database", "before_relaxation": {"space_group": "Pnma", "cell": {"a": 10.79, "b": 3.82, "c": 4.38}, "sites": [["Ge", "4c", 0.121, 0.25, 0.106], ["Se", "4c", 0.352, 0.25, 0.997]]}}, "measured": ["Measured at an unlisted temperature: a = 10.790 Å, b = 3.820 Å and c = 4.380 Å (Okazaki, Journal of the Physical Society of Japan 13, 1151, 1958; COD 1528768). The relaxed volume is 0.6% smaller. In the measured cell, the relaxed fractional coordinates put every atom within 0.05 Å of its measured place."], "notes_on_the_results": {"notes": ["Relaxed GeSe: space group Pnma, 8 atoms in the primitive cell, 22.44 Å³ per atom, 5.61 g/cm³", "Neighbours: Ge has 6 Se (3 at 2.58 to 2.60 and 3 at 3.24 to 3.31 Å) [GeSe₃ trigonal pyramid; 1 more Se at 3.88 Å]. Se has 6 Ge (3 at 2.58 to 2.60 and 3 at 3.24 to 3.31 Å). The shortest Ge–Ge distance is 3.35 Å.", "The strongest bonds, judged by their lengths, form layers, and the shortest contact between those is Ge–Se at 3.31 Å.", "Formation energy: −0.244 eV per atom, from Ge (space group Fd-3m) and trigonal Se (space group P3_121).", "Magnetism: no moments survive from a start with parallel spins.", "Band gap (vdW-DF-cx): 0.47 eV, indirect, from a point near k = (0, 0, 0.37) to a point near k = (0, 0, 0.08). The least direct gap is 0.77 eV, at a point near k = (0, 0, 0.08). Here k is in the reciprocal axes of the conventional cell."]}, "run_times": {"this_calculation": ["VASP, vdW-DF-cx single point (8 atoms, 24 k-points, spin-polarised, light settings): 34 s on 16 vCPUs (AMD EPYC).", "The learned potential PET-OMat, finite-difference Hessian to precondition DFT's relaxation, 3 runs (8 atoms): 9 to 14 s each on 4 vCPUs (Intel Xeon), summing to 34 s.", "VASP, vdW-DF-cx relaxation, 3 runs (8 atoms): from 2.4 min (60 k-points, 5 steps) to 3.7 min (60 k-points, 9 steps) on 16 vCPUs, summing to 8.8 min.", "VASP, vdW-DF-cx single point with band energies (8 atoms, 100 k-points, bands at 234 k-points): 2.4 min on 16 vCPUs (Intel Xeon).", "Together these used 3.2 vCPU-hours."]}}